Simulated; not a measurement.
{"film": "amorphous SiBCN with 8% H", "guest": "Sr", "charge": "0", "method": "Plane-wave PAW DFT in our DFT code, at Γ, in fixed periodic cells with one added atom of the guest. Many starts were proposed by a learned potential, and r²SCAN found every structure here, with a cutoff of 330 eV, coarse grids and a held total spin. Energies are single points at those structures, with a free spin and the program's search for lower electronic states, in r²SCAN, r²SCAN+rVV10 and PBEsol at 570 eV, and in HSE06 and DD-PBE0 at 510 eV. (The cutoffs are smooth, and the program's warnings quote their upper ends, 10% higher.) Another method may prefer another site, spin or path than r²SCAN's. DD-PBE0 is PBE0 with 1/ε∞ of exact exchange, here 0.27. A full shell with a wide gap was tested for a magnetic state only in r²SCAN. There is no spin–orbit coupling, and no thermal or zero-point term. A cell's highest filled and lowest empty Kohn–Sham levels are given where they lie at the guest, shifted for its images, which can put them outside the gap.", "cells": "The film is modelled by 5 periodic cells, with no surface, which were chosen from 12 for a low energy and a wide gap. Each was built from chosen groups, with no dangling bond, by Wooten, Winer and Weaire's bond switching on our own rough springs, at a chosen 2.3 g/cm³, so its chemistry is assumed, and a deposited film has more defects. The learned potential PET-MAD-S 1.6 then relaxed each, with or without a brief anneal, and kept whichever of 20 or more local disturbances lowered it, and r²SCAN+rVV10 relaxed it to zero stress. This record uses 3 of them. Once relaxed, the first has a threefold Si, a twofold B and two threefold C, and the second a twofold N.", "check_against_measurements": "This film and charge haven't been checked. In the method's main check, which it missed, singly charged ions' barriers in SiO₂ and As₂Se₃ were about a quarter too low. Six looser comparisons were from 56% too low to 31% too high, and four disputed or doubtful measurements were missed by factors of 2 to 9.", "known_errors": "Cells' barriers scatter by a median 21% of their mean. A missed chain leaves a barrier too high, and a missed site too low. Searched twice as hard from another seed, 11 barriers under 2.8 eV moved by a mean of 7% (37% at worst). Higher ones are usually too high: 11 moved by a mean of 12% (39% at worst), mostly downwards. The RPA, at r²SCAN's structures, differed from 113 full shells' barriers by a mean of 4%, and VASP's r²SCAN from 14 barriers by 1%. In cells four times as large, 9 barriers at charge +1 moved by a mean of 1.4%, and 3 other saddles weren't found again. Real films have rarer and deeper traps, and other defects, than a few small cells do.", "film_alone": {"atoms_in_a_cell": {"Si": 28, "B": 24, "N": 54, "C": 8, "H": 10}, "density_g_per_cm3": 2.4, "r²SCAN_permittivity_at_Γ_as_a_median_of_three_cells": {"static": 6.78, "optical": 3.76}, "gap_at_Γ_eV": {"r²SCAN": 2.57, "r²SCAN+rVV10": 2.55, "PBEsol": 2.1, "HSE06": 3.32, "DD-PBE0": 4.23}, "flaws_summed_over_these_cells": {"Si with 3 bonds": 1, "Si with 5 bonds": 1, "B with 2 bonds": 1, "N with 4 bonds": 4, "C with 3 bonds": 2, "N with 2 bonds": 1, "B with 4 bonds": 2}}, "definitions": "A cell's barrier is the highest top on the lowest chain of hops found that takes the guest from its lowest site to a site at least 10 Å away, and counts from the lowest site. The search, in r²SCAN, pulled the guest from the low sites in many directions, ran elastic bands between some of them, converged the saddles that mattered, and relaxed to both sides of each. The other methods were run only at the first site and r²SCAN's one or two highest tops, so they can miss their own highest. It's that atom's own barrier, with no field and no other defect. The charge is the whole cell's, and the barrier has no correction for its images. The film's strain energy is that of its atoms as they stand, with the guest taken away, over the untouched film. Its lasting change compares the last site with the first, each emptied and relaxed. Two of the film's atoms count as bonded up to 0.33 Å over their covalent radii's sum, unless both are Si, Ge, B or P and they share two or more N, O or C neighbours. A bond is listed as broken or made only if their distance also changes by over 0.5 Å, and a metal's contacts with metals, Si or Ge aren't listed.", "this_charge's_mean_energy_over_the_stablest_at_mid-gap_eV": {"r²SCAN": 0.0, "HSE06": 0.0}, "mean_barrier_eV": {"r²SCAN": 2.54, "r²SCAN+rVV10": 2.51, "PBEsol": 2.38, "HSE06": 2.59, "DD-PBE0": 2.61}, "methods_spread_percent_of_r²SCAN's": 9, "methods_agree_on_the_cells'_order": true, "rates": {"about": "log₁₀ of the rate a second of such a move, from each method's mean barrier, with an assumed prefactor of 10¹³ a second, no field, and the film and the charge unchanged. An error of 0.2 eV is 1.5 powers of ten at 400 °C.", "100 °C": {"r²SCAN": -21.3, "r²SCAN+rVV10": -20.9, "PBEsol": -19.1, "HSE06": -22.0, "DD-PBE0": -22.3, "r²SCAN's_slowest_and_fastest_cells": [-27.6, -13.0]}, "400 °C": {"r²SCAN": -6.0, "r²SCAN+rVV10": -5.8, "PBEsol": -4.8, "HSE06": -6.4, "DD-PBE0": -6.5, "r²SCAN's_slowest_and_fastest_cells": [-9.5, -1.4]}}, "by_cell": {"cell 1": {"search": "9 paths that a learned potential proposed, 267 pulls (63 of them drawing together atoms of the film that had lost a bond) and 8 bands met 100 sites and 40 converged saddles, in 13,771 force calls, of which the last 3,813 gained little or nothing.", "barrier_eV": {"r²SCAN": 2.68, "r²SCAN+rVV10": 2.66, "PBEsol": 2.53, "HSE06": 2.77, "DD-PBE0": 2.79}, "r²SCAN": {"lowest_site": {"film's_bonds_changed": {"broken": {"Si–N": 2, "B–C": 1}, "made": {"Si–Si": 1, "Si–C": 1, "B–N": 2}}, "neighbours_Å": "N 2.43, N 2.66, C 2.85, N 2.89, N 3.05", "cell's_moment_μB": 0, "film's_strain_energy_eV": 3.36, "atoms_within_3.6_Å_of_the_guest_xyz": "N 0.21 -0.71 2.31; N -2.56 -0.68 -0.27; C 1.72 -2.27 0.03; N 1.90 0.98 -1.94; H -2.47 -1.61 -0.66; N 2.86 0.23 1.03; B -2.80 0.45 -1.12; B 2.30 -1.84 -1.27; N -2.44 0.75 2.10; Si 3.20 0.66 -0.64; Si -0.67 -2.14 2.50; C -2.98 1.72 -0.31; B 0.59 0.04 3.41; B -2.68 1.89 1.18; Si -3.09 -0.76 1.41; N -2.19 -2.14 1.77; Si 2.98 -1.58 1.23"}, "highest_top": {"distance_from_the_lowest_site_Å": 4.1, "film's_bonds_changed_since_then": {"broken": {"B–N": 1}, "made": {"B–C": 1}}, "neighbours_Å": "N 2.58, N 2.66", "cell's_moment_μB": 0, "film's_strain_energy_eV": 4.25, "atoms_within_3.6_Å_of_the_guest_xyz": "N 2.10 -1.09 1.02; N -0.19 2.15 -1.55; B 0.85 1.42 -2.29; H 1.90 -0.76 2.01; H -1.13 2.05 -1.94; N 0.28 0.23 -3.02; H -0.73 0.39 -3.12; N 2.26 1.70 -1.96; N 1.33 3.20 0.43; N 3.10 1.39 0.91; H -1.62 1.14 2.94"}, "hops": [{"top_eV": 2.68, "neighbours_at_the_top_Å": "N 2.58, N 2.66", "next_site_eV": 2.24, "neighbours_there_Å": "N 2.61, H 2.65, N 2.66, N 2.68, N 2.78, C 3.01, B 3.07", "guest_moves_Å": 5.3, "film's_largest_move_Å": 1.4, "lesser_sites_passed": 1}, {"top_eV": 2.43, "neighbours_at_the_top_Å": "N 2.63, N 2.79, N 2.87, N 3.03, C 3.24", "next_site_eV": 2.0, "neighbours_there_Å": "N 2.54, N 2.59, N 2.69, N 2.93, N 2.93, N 2.96", "guest_moves_Å": 2.7, "film's_largest_move_Å": 0.8}, {"top_eV": 2.64, "neighbours_at_the_top_Å": "H 2.54, N 2.64, N 2.77, H 2.78, Si 2.93, N 3.08, B 3.23", "next_site_eV": 0.16, "neighbours_there_Å": "N 2.42, C 2.73, N 2.76, N 2.86, N 3.04", "guest_moves_Å": 6.2, "film's_largest_move_Å": 0.9, "lesser_sites_passed": 1}], "film's_bonds_changed_at_the_end": {"broken": {"B–N": 1}, "made": {"B–C": 1}}, "lasting_change_in_the_film_eV": -0.17}}, "cell 2": {"search": "8 paths that a learned potential proposed, 626 pulls (125 of them drawing together atoms of the film that had lost a bond) and 16 bands met 245 sites and 62 converged saddles, in 28,811 force calls, of which the last 4,259 gained little or nothing.", "barrier_eV": {"r²SCAN+rVV10": 1.91, "PBEsol": 1.81, "HSE06": 1.97, "DD-PBE0": 1.98}, "r²SCAN": {"lowest_site": {"film's_bonds_changed": {"broken": {"Si–N": 3, "B–C": 1, "B–N": 2}, "made": {"Si–N": 2, "Si–C": 1, "B–N": 4}}, "neighbours_Å": "N 2.47, N 2.48, N 2.57, N 2.61, N 2.73, N 2.88", "cell's_moment_μB": 0, "film's_strain_energy_eV": 1.47}, "highest_top": {"distance_from_the_lowest_site_Å": 3.5, "film's_bonds_changed_since_then": {"broken": {"B–N": 1}}, "neighbours_Å": "N 2.29, N 2.48, N 2.51, N 2.53, N 2.67, N 2.91, N 3.19", "guest's_Bader_charge_e": 1.55, "cell's_moment_μB": 0, "film's_strain_energy_eV": 2.03, "atoms_within_3.6_Å_of_the_guest_xyz": "N 1.87 0.15 -1.30; N -1.30 -0.49 -2.05; B 2.42 0.60 -0.09; N -0.79 -0.21 2.37; N 1.83 1.50 0.90; N -2.47 -0.74 0.69; B -1.62 -1.29 1.84; Si -2.63 -0.12 -0.98; N -2.33 1.54 -0.79; B -1.31 1.15 2.34; H -1.15 -1.47 -2.26; B 0.87 2.36 1.62; H -2.51 1.90 0.13; N 1.64 -1.54 2.27; N -0.36 2.19 2.33; Si 0.66 -0.68 3.33"}, "hops": [{"top_eV": 1.74, "top_is": "the highest point of a pull or a band, as no saddle converged", "neighbours_at_the_top_Å": "N 2.37, N 2.44, N 2.44, N 2.68, H 2.71, N 2.84", "next_site_eV": 0.97, "neighbours_there_Å": "N 2.41, N 2.48, N 2.55, N 2.61, N 2.61, B 2.79, N 2.83, N 2.84, N 2.86", "guest_moves_Å": 3.0, "film's_largest_move_Å": 1.1}, {"neighbours_at_the_top_Å": "N 2.29, N 2.48, N 2.51, N 2.53, N 2.67, N 2.91, N 3.19", "next_site_eV": 0.8, "neighbours_there_Å": "N 2.36, N 2.46, N 2.62, B 2.70, N 2.76, N 2.80, N 3.18", "guest_moves_Å": 2.6, "film's_largest_move_Å": 1.1}, {"top_eV": 1.18, "neighbours_at_the_top_Å": "N 2.37, H 2.39, N 2.43, B 2.63, N 2.64, N 2.73", "next_site_eV": 0.35, "neighbours_there_Å": "N 2.45, N 2.54, N 2.58, N 2.83", "guest_moves_Å": 1.9, "film's_largest_move_Å": 2.0, "lesser_sites_passed": 2}, {"top_eV": 1.71, "neighbours_at_the_top_Å": "N 2.60, N 2.71, N 2.84", "next_site_eV": 0.68, "neighbours_there_Å": "N 2.58, N 2.60, N 2.80, N 2.86", "guest_moves_Å": 5.1, "film's_largest_move_Å": 1.5}, {"top_eV": 1.1, "top_is": "the highest point of a pull or a band, as no saddle converged", "neighbours_at_the_top_Å": "N 2.37, N 2.50, N 2.60, N 2.62, B 2.72, N 2.80", "next_site_eV": 0.67, "neighbours_there_Å": "N 2.40, N 2.50, N 2.54, N 2.61, N 2.64, N 2.83", "guest_moves_Å": 2.7, "film's_largest_move_Å": 0.9}], "film's_bonds_changed_at_the_end": "none", "lasting_change_in_the_film_eV": 0.0}}, "cell 3": {"search": "8 paths that a learned potential proposed, 349 pulls (30 of them drawing together atoms of the film that had lost a bond) and 19 bands met 89 sites and 37 converged saddles, in 12,247 force calls, of which the last 7,196 gained little or nothing.", "barrier_eV": {"r²SCAN": 3.01, "r²SCAN+rVV10": 2.98, "PBEsol": 2.79, "HSE06": 3.04, "DD-PBE0": 3.07}, "r²SCAN": {"lowest_site": {"film's_bonds_changed": {"broken": {"B–N": 1, "N–H": 1}, "made": {"B–H": 1}}, "neighbours_Å": "H 2.41, N 2.47, N 2.58, N 2.68, N 2.77, N 2.81", "guest's_Bader_charge_e": 1.63, "cell's_moment_μB": 0, "film's_strain_energy_eV": 4.04, "atoms_within_3.6_Å_of_the_guest_xyz": "H 0.87 -2.10 -0.79; N 1.61 1.77 0.61; N -2.33 -0.65 -0.89; N -1.35 0.53 2.25; N -1.12 -2.52 0.27; B -1.79 -1.95 -0.90; N 2.62 -0.85 0.55; H -0.98 -0.31 2.69; B 0.37 -2.97 -0.07; B -2.69 0.19 1.72; Si 3.04 0.96 0.36; B 2.30 -1.90 1.60"}, "highest_top": {"distance_from_the_lowest_site_Å": 5.7, "film's_bonds_changed_since_then": {"made": {"B–N": 1}}, "neighbours_Å": "N 2.59, N 2.69, N 2.78, N 3.13", "guest's_Bader_charge_e": 1.67, "cell's_moment_μB": 0, "film's_strain_energy_eV": 4.54, "atoms_within_3.6_Å_of_the_guest_xyz": "N -1.75 -1.55 -1.13; N -2.24 0.84 -1.23; N 1.60 1.65 -1.58; H 1.74 0.75 -2.06; B -2.05 -0.42 -2.07; N -2.92 -0.40 1.04; Si -3.04 1.17 0.34; H -1.32 -1.02 2.91; N -2.10 2.53 1.00; Si -0.83 -3.04 -1.44; H 0.95 3.38 0.41; Si 0.23 2.41 -2.61"}, "hops": [{"top_eV": 2.89, "neighbours_at_the_top_Å": "H 2.45, H 2.48, N 2.49, N 2.54, H 2.54, N 2.86", "next_site_eV": 2.58, "neighbours_there_Å": "H 2.55, N 2.66, N 2.72, N 2.79, N 2.89", "guest_moves_Å": 5.0, "film's_largest_move_Å": 1.1, "lesser_sites_passed": 3}, {"top_eV": 3.01, "top_is": "a site with next to no barrier beside it", "neighbours_at_the_top_Å": "N 2.59, N 2.69, N 2.78, N 3.13", "next_site_eV": 0.66, "neighbours_there_Å": "H 2.33, N 2.46, N 2.51, N 2.60, N 2.63, N 2.69", "guest_moves_Å": 6.9, "film's_largest_move_Å": 1.9, "lesser_sites_passed": 3}], "film's_bonds_changed_at_the_end": {"made": {"B–N": 1}}, "lasting_change_in_the_film_eV": -0.31}}}, "doubts": ["Some of these results are doubtful; see the notes after them."], "notes_on_the_results": {"doubts": ["At the lowest site in cell 1, the guest binds to or undoes a flaw of the cell's own (B with 2 bonds, C with 3 bonds, Si with 3 bonds), which may hold some of the charge, and may be rarer in a real film.", "At the lowest site in cell 2, the guest binds to or undoes a flaw of the cell's own (N with 2 bonds), which may hold some of the charge, and may be rarer in a real film.", "At the lowest site in cell 3, the guest binds to or undoes a flaw of the cell's own (B with 4 bonds), which may hold some of the charge, and may be rarer in a real film."]}, "run_times": ["further relaxations at one charge, in r²SCAN at the searches' cutoff, in our DFT code, 3 runs (125 atoms): 816 to 1,080 s each on 8 vCPUs (AMD EPYC).", "a stretch of the search for hops, in r²SCAN at the searches' cutoff, in our DFT code, 12 runs (125 atoms): 1,195 to 7,911 s each on 16 vCPUs (AMD EPYC, AMD EPYC 9755, Intel Xeon, Intel Xeon 6975P-C).", "searches for saddles and their ends with a learned potential, and not DFT, 6 runs (125 atoms): 255 to 494 s each on one shared H100.", "saddles from proposed paths, in r²SCAN at the searches' cutoff, in our DFT code, 3 runs (125 atoms): 4,770 to 14,541 s each on 8 vCPUs (AMD EPYC 9755, Intel Xeon).", "bands that could complete a lower chain, in r²SCAN at the searches' cutoff, in our DFT code, 2 runs (125 atoms): 27 to 43 s each on one H100.", "single points in r²SCAN, with the search for lower states, in our DFT code, 10 runs (124 to 125 atoms): 100 to 1,000 s each on 8 vCPUs (AMD EPYC 9755, Intel Xeon).", "single points in r²SCAN, then r²SCAN+rVV10, then PBEsol, with the search for lower states, in our DFT code, 9 runs (125 atoms): 70 to 354 s each on 8 vCPUs (AMD EPYC 9755, Intel Xeon, Intel Xeon 6975P-C).", "single points in HSE06, then DD-PBE0, with the search for lower states, in our DFT code, 9 runs (125 atoms): 15 to 29 s each on one H100.", "relaxations of the film with the guest taken out, in r²SCAN at the searches' cutoff, in our DFT code, 3 runs (124 atoms): 297 to 413 s each on 4 vCPUs (AMD EPYC 9755, Intel Xeon)."]}